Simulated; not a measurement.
{"formula": "Ba4Ag3Ge20", "space_group": "Pm-3n", "property": "relaxed structure and ground state", "method": {"name": "r²SCAN+D3", "program": "dft", "in_general": "The crystal is relaxed with density functional theory in a plane-wave PAW code, using r²SCAN+D3, with spin. That is r²SCAN, a meta-GGA functional, with the D3(BJ) correction for dispersion forces. DFT starts from a learned potential's guess (PET-MAD or PET-OMat) where that lies near the starting structure, and from the starting structure too where the guess goes far. A few collinear magnetic orders are tried wherever a moment survives, and the relaxation keeps the starting symmetry unless such an order lowers it. All this is at 0 K, for perfectly ordered crystals, without zero-point energy, spin–orbit coupling or a Hubbard U. D3 adds an attraction between pairs of atoms, whose strength goes by their elements and their numbers of neighbours. It is used with Becke–Johnson damping and without its three-body term. D4 has one, but its pair terms differ too, since they depend on charges and have other fitted numbers. In the binding between layers, chains or molecules, that difference outweighed the triples in about half of 38 crystals that we compared. For some elements the pairs' strength can change abruptly with the number of neighbours, which put steps of up to 75 meV per atom in the energies of their measured crystals as we scaled the cells. Such steps turned up with Cr, Mn, Fe, Co, Ni, Ge, Mo, Tc, Ru, Pd, In, Sn, W, Re, Tl and Pb, though seldom with some of them."}, "notes": ["The dispersion term of r²SCAN+D3 can change abruptly with an atom's number of neighbours. As we scaled measured crystals' cells, this put steps of up to 5 meV per atom in the energies of some with Ge. We didn't check this crystal or its elements' references for such a step. One could make its cell and energy wrong."], "structure": {"cell": {"a": 10.816}, "sites": [["Ba", "2a", 0, 0, 0], ["Ba", "6c", 0.25, 0, 0.5], ["Ag", "6d", 0.25, 0.5, 0], ["Ge", "16i", 0.1831, 0.1831, 0.1831], ["Ge", "24k", 0, 0.1153, 0.307]], "relaxed_in": "r²SCAN+D3", "starting_structure": "a calculated one from the Materials Project", "before_relaxation": {"space_group": "Pm-3n", "cell": {"a": 11.02}, "sites": [["Ba", "2a", 0, 0, 0], ["Ba", "6c", 0.25, 0, 0.5], ["Ag", "6d", 0.25, 0.5, 0], ["Ge", "16i", 0.1829, 0.1829, 0.1829], ["Ge", "24k", 0, 0.1152, 0.3073]]}}, "values": {"volume_Å3_per_atom": 23.43, "density_g_per_cm3": 6.1, "formation_energy_eV_per_atom": -0.305, "band_gap_eV": 0.0, "magnetic_order": "none"}, "notes_on_the_results": {"notes": ["Relaxed Ba₄Ag₃Ge₂₀: space group Pm-3n, 54 atoms in the primitive cell, 23.43 Å³ per atom, 6.10 g/cm³", "Neighbours: Ba1 has 20 Ge (8 at 3.43 and 12 at 3.55 Å). Ba2 has 20 Ge (8 at 3.64, 8 at 4.02 and 4 at 4.21 Å) and 4 Ag at 3.82 Å. Ag has 4 Ge at 2.55 Å and 4 Ba at 3.82 Å. Ge1 has 4 Ge (3 at 2.50 and 1 at 2.51 Å), 4 Ba (1 at 3.43 and 3 at 4.02 Å) and 3 Ag at 4.02 Å [9 more Ge at 3.96 to 4.06 Å]. Ge2 has 3 Ge at 2.50 Å, 1 Ag at 2.55 Å and 4 Ba (1 at 3.55, 2 at 3.64 and 1 at 4.21 Å) [11 more Ge at 4.02 to 4.17 Å].", "Formation energy: −0.305 eV per atom, from bcc Ba (space group Im-3m), fcc Ag (space group Fm-3m) and Ge (space group Fd-3m).", "Magnetism: no moments survive from a start with parallel spins.", "Band gap (r²SCAN+D3): none, so it is a metal. Its Fermi level lies about 0.1 eV below a gap of about 0.4 eV, with 2 holes between them for every 54 atoms. The density of states at the Fermi level, averaged over about 0.1 eV, is 0.31 per eV per atom."]}, "run_times": {"this_calculation": ["The learned potential PET-MAD, first guess at the structure, which DFT may not use (54 atoms): 9 s on 4 vCPUs (AMD EPYC).", "r²SCAN+D3 single point, 4 runs (54 atoms): from 21 s (3×3×3 k-mesh, spin-polarised) to 43 s (5×5×5 k-mesh) on 16 vCPUs (AMD EPYC), summing to 1.9 min.", "r²SCAN+D3 relaxation (54 atoms, 32 k-points, 5 steps): 30 s on 16 vCPUs (AMD EPYC).", "r²SCAN+D3 single point with band energies (54 atoms, 54 k-points, bands at 19 k-points): 58 s on 16 vCPUs (AMD EPYC).", "s-dftd3, D3 dispersion energies at several volumes (54 atoms): 1 s on 4 vCPUs (AMD EPYC).", "Together these used 55 vCPU-minutes."]}}